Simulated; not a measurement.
{"formula": "Y2CuGaGe2", "space_group": "Pmm2", "property": "orbital make-up of the electronic states", "method": {"name": "r²SCAN, with Löwdin's projections of the states", "program": "our DFT code", "known_error": "In our tests on 61 crystals, our DFT code and VASP agreed within 0.05 eV on a centre and 1 point on a share nine times in ten, but another choice of orbitals often changes a share by 10 to 60% of itself, and typically moves a centre by 0.1 eV, or by 0.3 for an early metal's d and 0.7 for a metal's p."}, "notes": ["Our DFT code projects the states on free atoms' orbitals, made orthogonal by Löwdin's method, and our own script averages over energy, so counts and shares are approximate.", "A shell's centre is the mean energy of the middle 80% of its filled states, over all its element's atoms, and its marks are the means around their 10% and 90% points. Its count includes its share of the bonds, so a formally empty shell has one too.", "Energies are from the Fermi level, and states are counted down to −12 eV, or −17 for Y 4d, Ga 4s, Ga 4p, Ge 4s and Ge 4p. A shell may have gaps between its marks, so its centre is a mean and needn't be a level. Weight in a distant band can pull a mark far out, and the centre too.", "Densities of states are of both spins, and are converged to about 5%, except beside narrow peaks and in dips. Those at the Fermi level are averaged over about 0.1 eV, so beside a steep edge they take in its tail.", "The rest of the states lies in shells that aren't named, such as most elements' outer s, or in no orbital, as between the atoms. Most metals' empty p shells aren't projected on, so their neighbours' counts and shares take in part of that weight.", "The d shell of Y is wide enough to take in part of the neighbours' states, so its weight in the filled states and at the Fermi level can be too high."], "values": {"filled_shells": {"Y 4d": {"electrons_per_atom": 2.1, "centre_eV": -2.37, "lower_mark_eV": -7.7, "upper_mark_eV": -0.3}, "Cu 3d": {"electrons_per_atom": 9.7, "centre_eV": -3.61, "lower_mark_eV": -4.3, "upper_mark_eV": -2.5}, "Ga 4s": {"electrons_per_atom": 1.0, "centre_eV": -7.75, "lower_mark_eV": -10.8, "upper_mark_eV": -3.8}, "Ga 4p": {"electrons_per_atom": 2.3, "centre_eV": -3.74, "lower_mark_eV": -9.6, "upper_mark_eV": -1.0}, "Ge 4s": {"electrons_per_atom": 1.3, "centre_eV": -9.25, "lower_mark_eV": -10.8, "upper_mark_eV": -4.5}, "Ge 4p": {"electrons_per_atom": 3.2, "centre_eV": -3.09, "lower_mark_eV": -6.1, "upper_mark_eV": -1.0}}, "states_at_the_fermi_level_per_eV_per_atom": 0.38, "mean_states_per_eV_per_atom_in_ranges_from_the_fermi_level": {"−1.5 to 0 eV": 0.46, "−0.3 to 0 eV": 0.37, "0 to 0.3 eV": 0.37, "0 to 1.5 eV": 0.27}, "shares_at_the_fermi_level_percent": {"Y 4d": 67, "Ge 4p": 11, "Ga 4p": 7, "Cu 3d": 4, "Ge 4s": 1, "Ga 4s": 1, "the rest": 9}, "states_at_the_fermi_level_per_eV_per_atom_of_its_element": {"Y 4d": 0.77, "Cu 3d": 0.098, "Ga 4s": 0.016, "Ga 4p": 0.15, "Ge 4s": 0.01, "Ge 4p": 0.12}}, "structure": {"cell": {"a": 4.08, "b": 4.13, "c": 7.106}, "sites": [["Y", "1a", 0, 0, 0], ["Y", "1b", 0, 0.5, 0.4953], ["Cu", "1c", 0.5, 0, 0.3249], ["Ga", "1d", 0.5, 0.5, 0.8347], ["Ge", "1c", 0.5, 0, 0.6521], ["Ge", "1d", 0.5, 0.5, 0.1757]], "relaxed_in": "r²SCAN", "starting_structure": "a calculated one, made by putting other elements into a structure from the Materials Project or the Crystallography Open Database and relaxing it with the learned potential PET-OMat"}, "ground_state": {"method": "r²SCAN", "program": "our DFT code", "energy_above_hull_meV_per_atom": 0, "magnetic_order": "none"}, "notes_on_the_results": {"notes": ["Within 1.5 eV of the Fermi level the density of states, per eV and atom and averaged over about 0.1 eV, is highest (0.64) at −1.30 eV. Within 1.5 eV of the Fermi level it is lowest (0.095) at +1.15 eV."]}, "run_times": {"this_property": ["Our DFT code, r²SCAN single point with density of states (6 atoms, 405 k-points, 2,560-point k-mesh for the density of states): 28 s on 16 vCPUs (AMD EPYC)."]}}